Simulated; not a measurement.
{"formula": "Ca5Ag", "space_group": "Pnma", "property": "relaxed structure and formation energy", "method": {"name": "r²SCAN", "program": "dft", "known_error": "On alloys and other crystals with few anions or none in our tests, it missed measured formation enthalpies by 0.05 eV per atom and volumes by 1.5% on average. Its competing phases and elements may have used any of our builds. Put on one zero, their energies agreed within 0.13 meV per atom in nine of ten, but about one magnetic run in fifty ended in another state."}, "notes": ["A learned potential took the relaxation's first steps, and DFT finished it. No distortion of lower symmetry was looked for, except any that an order of spins or orbitals brings, so the crystal may be unstable against one.", "The hull is built from a list of measured and predicted phases of these elements, in the same method. Most of those were relaxed by a learned potential and then loosely by DFT, which in a few left the potential's cell as it was.", "In our tests the cohesive energies of 22 transition metals missed by 0.4 eV per atom on average, and a compound carries its elements' errors in proportion.", "The states at the Fermi level are averaged over about 0.1 eV.", "A label such as Ca1 counts that element's sites, in the structure's order.", "The formation energy is relative to fcc Ca and fcc Ag."], "structure": {"cell": {"a": 7.859, "b": 16.605, "c": 6.917}, "sites": [["Ca", "4c", 0.1041, 0.25, 0.1443], ["Ca", "8d", 0.041, 0.6379, 0.3358], ["Ca", "8d", 0.182, 0.5588, 0.8455], ["Ag", "4c", 0.2581, 0.25, 0.5505]], "relaxed_in": "r²SCAN", "before_relaxation": {"source": "a guess, made by putting other elements into another crystal's structure, and relaxing or resizing it with learned potentials", "space_group": "Pnma", "cell": {"a": 7.82, "b": 16.662, "c": 6.942}, "sites": [["Ca", "4c", 0.1039, 0.25, 0.1436], ["Ca", "8d", 0.0422, 0.6381, 0.3336], ["Ca", "8d", 0.1847, 0.5581, 0.8454], ["Ag", "4c", 0.2556, 0.25, 0.5515]]}}, "values": {"formation_energy_eV_per_atom": -0.114, "energy_above_hull_meV_per_atom": 5, "cohesive_energy_eV_per_atom": 2.33, "band_gap_eV": 0.0, "states_at_fermi_level_per_eV_per_atom": 0.99, "unenhanced_sommerfeld_coefficient_mJ_per_K2_per_mol_of_atoms": 2.33, "density_g_per_cm3": 2.27, "volume_Å3_per_atom": 37.61, "magnetic_order": "none", "dimensions_of_bonding": 3, "is_polar": false, "nearest_neighbours_Å": {"Ca–Ag": 3.03}, "neighbours": {"Ca1": "2 Ag at 3.03 and 3.06 Å (140° apart) and 8 Ca (2 at 3.85, 2 at 3.89 and 4 at 3.97 Å)", "Ca2": "2 Ag at 3.10 and 3.14 Å (101° apart) and 8 Ca at 3.72 to 3.97 Å", "Ca3": "1 Ag at 3.51 Å and 12 Ca at 3.80 to 4.15 Å", "Ag": "8 Ca at 3.03 to 3.51 Å"}, "lowest_mixture_of_other_formulas": [{"formula": "Ca3Ag", "space_group": "Pnma", "share_of_atoms": 0.667, "formation_energy_eV_per_atom": -0.178, "structure_is_by_analogy": true}, {"formula": "Ca", "share_of_atoms": 0.333}], "energy_above_that_mixture_meV_per_atom": 5}, "notes_on_the_results": {"notes": ["Learned potentials relaxed some other structures of this formula and put them higher, and DFT didn't calculate them, so one may still be lower. The nearest are in space groups P4/mmm and Cmmm, and are estimated to lie about 25 and 120 meV per atom higher.", "The relaxed crystal is itself among the listed phases, one built by analogy with a form of Ca₅Ni.", "No lower state came from starting with parallel or opposed spins. The relaxation ended with a net 0.07 μB in its cell of 24 atoms, which counts as only a trace, so the final run had no spin."]}, "run_times": {"relaxation_and_ground_state": ["The learned potential PET-MAD, first guess at the structure, which DFT may not use (24 atoms): 17 s on 4 vCPUs (AMD EPYC).", "r²SCAN single point (24 atoms, 12 k-points, spin-polarised): 81 s on 4 vCPUs (AMD EPYC).", "r²SCAN single point, 10 runs (light settings): from 10 s (24 atoms, 64 k-points) to 3.9 min (48 atoms, 32 k-points, spin-polarised) on 16 vCPUs, summing to 16 min.", "r²SCAN relaxation, 3 runs (24 atoms): from 19 s (120 k-points, 2 steps) to 3.0 min (48 k-points, spin-polarised, 5 steps) on 16 vCPUs (AMD EPYC), summing to 5.6 min.", "r²SCAN single point with band energies (24 atoms, 60 k-points, bands at 74 k-points): 30 s on 16 vCPUs (AMD EPYC).", "Together these used 6.0 vCPU-hours."]}}